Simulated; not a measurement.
{"formula": "La2Cu2O5", "space_group": "C2/c", "property": "band gap", "method": {"name": "HSE06, without phonons or spin–orbit coupling", "program": "dft", "known_error": "In our tests HSE06 gave no result for about one crystal in 500."}, "notes": ["The remaining notes are on the crystal's structure and ground state.", "A real form can lie above another if it is made at high pressure or temperature. DFT can also misrank two forms, as r²SCAN puts rutile above anatase, and hcp Co above bcc.", "r²SCAN can choose the wrong magnetic order, or give one to a crystal that really has none."], "caution": "The crystal's structure or ground state is in some doubt; see the notes after the results.", "structure": {"cell": {"a": 13.886, "b": 3.752, "c": 27.433, "beta": 102.6}, "sites": [["La", "8f", 0.1235, 0.2439, 0.4023], ["La", "8f", 0.1371, 0.2768, 0.2683], ["La", "8f", 0.1538, 0.2947, 0.1353], ["Cu", "8f", 0.0069, 0.2288, 0.6806], ["Cu", "8f", 0.0137, 0.2537, 0.5392], ["Cu", "8f", 0.1845, 0.1212, 0.0288], ["O", "4e", 0, 0.7721, 0.25], ["O", "8f", 0.0076, 0.272, 0.1808], ["O", "8f", 0.0119, 0.2415, 0.6098], ["O", "8f", 0.0406, 0.245, 0.035], ["O", "8f", 0.1726, 0.2767, 0.9618], ["O", "8f", 0.1716, 0.1962, 0.8378], ["O", "8f", 0.1874, 0.2095, 0.7084], ["O", "8f", 0.2029, 0.1868, 0.5863]], "relaxed_in": "r²SCAN", "starting_structure": "a calculated one from the Materials Project"}, "values": {"band_gap_eV": null}, "ground_state": {"method": "r²SCAN", "program": "dft", "energy_above_hull_meV_per_atom": 33, "band_gap_eV": 0.71, "magnetic_order": "antiferromagnetic"}, "notes_on_the_results": {"notes": ["HSE06 gave no result. For this cell, the quick way to the hybrid's levels needs more memory than its run had here, and the other way might outlast the hours that it's given.", "The remaining notes are on the crystal's structure and ground state.", "Another structure of this formula, a measured one (COD 2005541) in space group Pbam, lies 18 meV per atom below the crystal.", "Without a U, the gap in r²SCAN of a compound with moments on an open d shell can be several times too narrow."]}, "run_times": {"this_property": ["The DFT code, check of an input that wasn't run, unfinished: 10 s on 32 vCPUs (Intel Xeon)."]}}